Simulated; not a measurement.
{"formula": "Ge2IF3", "space_group": "C222_1", "property": "band gap", "method": {"name": "HSE06, without phonons or spin–orbit coupling, but for the values that name the coupling", "program": "dft", "known_error": "In our tests on 31 oxides and halides of Zn, Cd, Ga, In, Ge, Sn or Sb, HSE06's gap was nearly always narrower than the measured one, by 0.55 eV on average."}, "notes": ["HSE06's band edges were sought on its k-mesh, at points where the ground state's bands lie at or near their edges, and where its own levels pointed to a narrower gap. So a place that symmetry doesn't fix is usually taken from those bands, and is only rough.", "The change that spin–orbit coupling makes to the gap is from HSE06 made self-consistent with it.", "Coordinates of k are in the reciprocal axes of the conventional cell."], "structure": {"cell": {"a": 4.451, "b": 12.866, "c": 8.464}, "sites": [["Ge", "8c", 0.1139, 0.1387, 0.0501], ["I", "4b", 0, 0.4869, 0.25], ["F", "4b", 0, 0.2062, 0.25], ["F", "8c", 0.0367, 0.2803, 0.5562]], "relaxed_in": "r²SCAN+rVV10", "starting_structure": "a calculated one from the Alexandria database"}, "values": {"band_gap_eV": 3.79, "gap_type": "indirect", "valence_top_at": "zone-boundary point k = (0, 1, 0)", "conduction_bottom_at": "Γ", "least_direct_gap_eV": 3.93, "least_direct_gap_at": "near k = (0.53, 0.11, 0)", "band_gap_with_spin_orbit_eV": 3.62, "least_direct_gap_with_spin_orbit_eV": 3.72}, "ground_state": {"method": "r²SCAN+rVV10", "program": "dft", "energy_above_hull_meV_per_atom": 46, "band_gap_eV": 3.24, "band_gap_with_spin_orbit_eV": 3.07, "magnetic_order": "none"}, "run_times": {"this_property": ["HSE06 single point with band energies, 2 runs (12 atoms): 12 s (24 k-points, bands at 3 k-points) and 17 s (36 k-points, bands at 7 k-points) on 16 vCPUs (AMD EPYC).", "HSE06+SOC single point with band energies (12 atoms, 24 k-points, bands at 3 k-points): 1.8 min on 16 vCPUs (AMD EPYC).", "Together these used 37 vCPU-minutes."]}}